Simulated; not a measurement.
{"formula": "NiNb3S6", "space_group": "P6_322", "property": "optical response and colour of a metal", "method": {"name": "r²SCAN", "program": "dft", "known_error": "In our tests on 21 metals, its reflectance near 633 nm missed the measured one by 4 percentage points in the median, but by 19 to 28 in copper, TiN and AuAl₂, and in an earlier test by 38 in VN."}, "notes": ["The spectrum is that of independent particles, without local fields or spin–orbit coupling. The free electrons' damping isn't calculated, but taken as 0.1 eV. The transitions between bands are smeared by 0.1 eV, and their lifetimes, which would smooth peaks and dips, are left out.", "A reflectance is a flat surface's at normal incidence, and the colour is that of its mirror reflection in daylight. They and ε are means over polarisations. The film is free-standing and has that mean ε, and the sunlight is AM1.5G. The sphere is far smaller than the wavelength, and a value for a range is a mean over photon energy.", "These are the figures of the magnetic order that is given, and can change much with that order. The plasma energy and colour can be far off if the moments are false. Its magnetic order, with its orbitals, has less symmetry than the structure, and so adds to any difference between polarisations. Domains, or warmth, would average that part out.", "The lowest plasmon is taken as the first energy at which ε₁ rises through zero with an ε₂ under 2, or under 5 if that zero is sharp. The strongest peak of energy loss can lie far higher. Over 8 eV ε₁ often grazes zero, so the plasmon can be many eV wide, and another zero could have counted. Its energy hasn't been tested against measurement.", "The remaining notes are on the crystal's structure and ground state.", "Without a U, r²SCAN can turn an insulating sulfide or selenide with moments into a metal, as r²SCAN did GaV₄S₈ in our tests, though most such metals had no gap in HSE06 either.", "r²SCAN can give a metal moments that are too large, or that the real one lacks, and can choose the wrong order."], "values": {"unscreened_plasma_energy_of_free_electrons_eV": 1.77, "polarisation_of_plasmon_and_onset": "across c", "lowest_plasmon_eV": 21.83, "interband_onset_eV": null, "reflectance_percent": {"450 nm": 41, "550 nm": 37, "633 nm": 31, "650 nm": 30}, "permittivity_at_633_nm": {"ε1": 12, "ε2": 3.3}, "interband_ε2": {"0.5 eV": 10, "0.75 eV": 13, "1 eV": 12, "1.25 eV": 9.5, "1.5 eV": 6.0, "2 eV": 3.6, "3 eV": 12, "5 eV": 11}, "colour_CIELAB": {"L*": 67, "a*": -4, "b*": -5, "C*": 7}, "sunlight_absorbed_by_an_opaque_piece_percent": 65, "daylight_through_a_10_nm_film_percent": 42, "width_of_hyperbolic_range_eV": null, "absorption_of_a_small_sphere_in_water_um2_per_um3": {"400 to 700 nm": 6.6, "700 to 1350 nm": 6.2}, "mean_interband_ε2_from_800_to_2500_nm": 10}, "structure": {"cell": {"a": 5.801, "c": 11.974}, "sites": [["Ni", "2c", "1/3", "2/3", 0.25], ["Nb", "2a", 0, 0, 0], ["Nb", "4f", "1/3", "2/3", 0.5032], ["S", "12i", -0.0022, 0.3321, 0.6301]], "relaxed_in": "r²SCAN", "starting_structure": "a measured one from the Crystallography Open Database"}, "ground_state": {"method": "r²SCAN", "program": "dft", "energy_above_hull_meV_per_atom": 0, "magnetic_order": "antiferromagnetic"}, "notes_on_the_results": {"notes": ["The free electrons' plasma energy is 1.77 eV (2.1 across c and 0.6 along c). The plasmon is given for light polarised across c, where the crystal conducts best. That polarisation's ε₁ first rises through zero at 0.53 eV, but with an ε₂ of 13 that is too damped to count as a plasmon. The lowest zero that is sharp, or has little loss, is the plasmon at 21.83 eV.", "Up to 8 eV, the mean ε₂ of the transitions between bands has local peaks of 13 at 0.8 eV, 13 at 2.8 eV and 11 at 5.5 eV. For light polarised across c, the ε₂ of the transitions between bands is already over 1 at 0.3 eV, the lowest energy that is looked at, so no onset is given. A clear window, in which it stays under 1 just above the plasmon, is looked for only where the plasmon lies under 5 eV.", "At 633 nm, by axis, ε is 15 + 3.8i across c and 7.4 + 2.3i along c. Depending on the polarisation, it reflects 36% across c and 23% along c, a contrast of 14 points by the unrounded values.", "Between 0.5 and 5 eV, a small sphere of it in water absorbs with its most prominent peak at 1.44 eV, where its cross-section for each volume is 8.2 μm² per μm³ and ε is 4.5 + 6.2i for the polarisation that absorbs most. By 5 eV that cross-section has risen further, to 29. The sphere's plasmon needs ε₁ near −3.5 and a small ε₂.", "From 0.3 eV, the lowest energy that is looked at, to 0.41 eV the crystal is hyperbolic: ε₁ is negative for one polarisation and positive for another, and in both larger in size than ε₂. The loss matters least at 0.32 eV, where ε is −30 + 30i across c and 18 + 12i along c. Its upper end is set by the negative ε₁, and just beyond it ε is −15 + 16i across c.", "The order of its spins splits polarisations that the structure makes alike, so its contrast between polarisations and any hyperbolic range may owe something to that order, and aren't given as values."]}, "run_times": {"this_property": ["r²SCAN single point with independent-particle optics (40 atoms, 250 k-points, 284 empty bands, spin-polarised): 3.7 h on 32 vCPUs (AMD EPYC)."]}}